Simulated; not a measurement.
{"material": "amorphous Ge₃₃Se₃₇S₃₀", "nominal_atomic_percent": {"Ge": 33.0, "S": 30.0, "Se": 37.0}, "how_its_cells_were_made": "A learned potential (a NEP) cooled 6 melts of about 100 atoms (starting temperature 1200 K) at 0.7 K/ps, under 0.3 GPa, and another, PET-MAD, annealed them. VASP, in r²SCAN+rVV10 without spin, then relaxed each glass's atoms and volume at 0 K. The melts were cooled under a load, which was chosen to bring six trial glasses near their measured densities. So fast a quench leaves more disorder than a real glass has, and the composition may really crystallise or unmix.", "cell": "Number 2 of 6. One cell's values scatter about the glass's.", "atoms_in_the_cell": {"Ge": 33, "S": 30, "Se": 37}, "structure": {"method": "A learned potential's quench, last relaxed in r²SCAN+rVV10 by our DFT code.", "cubic_cell_side_angstrom": 14.508, "positions_angstrom": {"Ge": [[4.74, 9.87, 3.45], [9.61, 4.13, 7.43], [7.63, 6.67, 13.02], [9.43, 6.48, 10.0], [2.56, 12.0, 3.27], [0.58, 14.01, 5.83], [3.24, 0.87, 12.19], [6.01, 6.9, 1.64], [0.98, 1.7, 8.49], [5.6, 13.76, 11.17], [12.89, 7.31, 9.73], [0.31, 12.96, 9.33], [3.32, 4.0, 7.54], [9.99, 11.89, 14.16], [0.15, 14.39, 2.4], [2.9, 11.7, 11.15], [10.01, 13.01, 9.92], [4.71, 4.86, 13.63], [8.27, 10.26, 12.45], [13.74, 7.33, 1.36], [1.41, 5.02, 14.42], [8.87, 1.23, 5.5], [9.55, 9.66, 4.83], [13.33, 4.6, 7.56], [9.36, 14.22, 2.45], [6.48, 5.26, 8.31], [6.51, 1.34, 3.82], [0.09, 9.68, 10.63], [6.75, 9.97, 6.11], [12.23, 14.35, 0.7], [12.08, 8.92, 3.26], [7.67, 11.93, 8.69], [4.12, 3.85, 2.32]], "S": [[8.22, 2.77, 4.01], [13.45, 7.19, 3.59], [9.63, 4.29, 9.66], [4.11, 0.35, 10.03], [2.16, 13.63, 1.84], [9.81, 1.88, 7.39], [10.16, 9.76, 13.51], [5.84, 11.1, 7.82], [5.15, 11.55, 11.14], [7.53, 13.87, 9.81], [12.93, 12.98, 2.33], [7.77, 4.95, 6.49], [7.94, 12.3, 13.29], [2.22, 11.9, 8.98], [10.43, 1.09, 1.09], [13.9, 4.62, 13.54], [2.08, 3.45, 9.33], [4.93, 8.86, 5.44], [13.27, 5.13, 9.74], [10.29, 14.35, 4.49], [9.72, 6.67, 12.22], [0.5, 0.47, 10.3], [10.86, 7.79, 8.92], [13.56, 11.69, 10.68], [5.32, 3.26, 0.55], [2.73, 4.58, 12.68], [5.05, 2.59, 7.33], [4.5, 6.89, 14.5], [9.52, 12.55, 7.65], [14.5, 1.03, 4.3]], "Se": [[0.6, 5.8, 6.46], [8.55, 8.56, 6.68], [4.24, 2.04, 3.86], [9.85, 11.93, 1.99], [13.43, 13.24, 7.39], [2.14, 13.12, 12.77], [6.8, 0.13, 5.85], [0.98, 11.85, 5.01], [4.32, 6.14, 7.82], [6.0, 3.11, 9.25], [11.39, 5.17, 6.27], [5.61, 0.4, 13.15], [1.39, 7.32, 0.47], [2.18, 9.5, 11.7], [6.37, 4.91, 11.98], [1.77, 3.74, 1.91], [14.1, 1.28, 0.56], [1.9, 4.04, 5.63], [2.38, 0.46, 7.01], [7.24, 7.2, 9.48], [12.67, 5.27, 0.74], [14.37, 8.68, 8.48], [13.23, 8.2, 11.88], [7.89, 11.37, 4.59], [2.56, 9.73, 2.55], [6.53, 9.15, 2.08], [9.84, 8.24, 2.97], [13.41, 2.26, 7.47], [4.86, 12.22, 3.74], [7.06, 14.5, 1.96], [11.79, 10.38, 5.11], [5.06, 5.73, 3.47], [12.99, 9.6, 1.16], [6.49, 8.76, 12.72], [8.05, 6.06, 0.77], [11.81, 13.09, 13.25], [9.03, 10.55, 10.15]]}}, "density": {"method": "The volume that VASP's r²SCAN+rVV10 gave after the learned potential's quench.", "known_error": "It was about 4% under the measured density in 32 chalcogenide glasses and films.", "g_per_cm3": 3.42}, "thermal_conductivity": {"method": "Calculated by the harmonic theory of Allen and Feldman, in r²SCAN+rVV10 without spin, by our plane-wave PAW DFT code. That relaxed the cell's atoms again at its volume, to 0.003 eV/Å, and found its force constants by perturbation theory, at 300 eV and Γ. They were interpolated to 4×4×4 wavevectors, with the long-ranged forces of the Born charges. A mode's diffusivity sums its couplings to the others by the heat flux, and we gave that sum's delta function a Gaussian's standard deviation of 0.54 meV, which is four spacings of the lower half of the modes. The modes have Bose–Einstein statistics, and the structure is frozen at every temperature. Anharmonicity, the long free paths of sound waves, any electrons' heat and a film's interfaces are left out.", "known_error": "It usually reads low, and it failed its check on changes. For about 35 chalcogenide glasses and films at room temperature, it gave a median of about 0.75 of the measured value, and 0.6 to 1.15 for eight in ten. Most bulk selenides read about 0.7, as did Ge₂Sb₂Te₅, the best-measured film, while one laboratory's films and two Te-rich glasses mostly read high. It followed the changes among bulk Ge–Ga–Se glasses, but among like tellurides it did worse than assuming none. Other temperatures are unchecked, and many such glasses soften or crystallise below 600 K.", "at_300_k_w_per_m_k": 0.159, "along_x_y_and_z_at_300_k_w_per_m_k": [0.202, 0.142, 0.131], "by_temperature_w_per_m_k": {"100 K": 0.134, "150 K": 0.147, "200 K": 0.153, "250 K": 0.157, "300 K": 0.159, "400 K": 0.161, "500 K": 0.162, "600 K": 0.163}}, "dielectric_response": {"method": "Perturbation theory in r²SCAN+rVV10 by our DFT code, on one shifted k-point, with the ions' part from the harmonic modes at Γ. One soft mode can dominate that part in a cell.", "known_error": "These weren't checked against measurements, and defect levels in a quenched cell's gap can inflate them. In 99 chalcogenide cells the electronic constant was a median 6% above that of a method in VASP, and the static one 9%.", "electronic_dielectric_constant": 4.97, "static_dielectric_constant": 6.7, "mean_born_charges_e": {"Ge": 2.37, "S": -1.34, "Se": -1.02}}, "run_times": ["r²SCAN+rVV10 relaxation, perturbation theory with a field and Allen–Feldman sums in our DFT code (100 atoms): 794 s on 16 vCPUs (AMD EPYC)."]}